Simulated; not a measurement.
{"material": "VNi₂ on GaN(000-1)", "family": "contacts to nitride semiconductors", "design": {"semiconductor": "GaN", "face": "(000-1)", "contact": "VNi2"}, "name": "VNi₂ on GaN(000-1)", "semiconductor": "GaN", "semiconductor_face": "(000-1)", "contact": "VNi2", "contact_structure": "relaxed from COD 1523674", "contact_space_group": "Immm", "spin": "none, so any magnetic order is left out", "terminating_element": null, "segregated_element": null, "method": "Periodic cells of alternating semiconductor and contact, each with two interfaces and its own orientation of the contact, which takes the strain. The learned potential PET-MAD chose each cell's endings and arrangement. Our DFT code then relaxed all but the semiconductor's middle in r²SCAN (PAW, 480 eV). A barrier joins r²SCAN's Fermi level to the bulk's HSE06 band edges through the electrostatic potential in that middle, with spin–orbit coupling in the valence edge. It is the named face's, and the interface energy is the mean of that face's and the opposite one's. The interface energy is against the bulk semiconductor and the strained contact, whose strain energy is the learned potential's, at the chemical potentials given, which are in the middle of any range that is left free, and against the pure element for any added atoms. That with no reservoir has each cell at the potentials that favour it least, of those that the two crystals allow. A relaxation has settled once its forces are under 0.12 eV/Å and the next step promises under 0.03 eV, or once they are under 0.35 eV/Å and two steps have gained under 0.03 eV.", "check_against_measurements": {"summary": "This method failed its comparison with measurements on such contacts. Against published electron barriers of 13 contacts on GaN and AlN, it was 1.16 eV off (root mean square), though studies of n-type and p-type layers differ by more than that among themselves. Within one study, the difference between two contacts was 1.00 eV off, which is worse than the 0.42 eV of predicting none. AlGaN₂, BN, most compounds and interface energies are unchecked. That comparison came before the search was made to favour stoichiometric faces, and a rerun of most of its cases was still worse than predicting none. The calculated gaps of GaN and AlN are 3.15 and 5.61 eV, against a measured 3.43 (Liu et al., MRS Proceedings) and 6.02 (Physical Review B 82, 075208, 2010). So these values are this method's, and aren't known to be a real contact's.", "properties": {}}, "notes": ["on this polar face the barrier is rough, as the potential's slope in the semiconductor's middle is followed in a straight line to the face", "every interface is clean and at 0 K; the search lets the outer 3 to 4 Å of each crystal mix, which for a reactive metal can take up most or all of the contact, as that may be only 11 Å thick", "the search is short and can miss the lowest arrangement, and the barriers have no image lowering or band bending", "the k-mesh is shifted to leave out the zone's centre, so states at a band's very edge aren't sampled; a negative barrier means that the Fermi level lies in the band, and its size is rough", "VASP supplied the band edges' small steps from the k-mesh to the true extrema, and the spin–orbit shift", "in choosing the cells, any more or less N than a stoichiometric face has was priced at whichever end of the semiconductor's range of chemical potentials favours it least", "the search could add or remove outer atoms, so the element that meets the contact needn't be the one that usually ends this face"], "caution": "Some of these results are doubtful; see the notes after them.", "electron_barrier_eV": 0.75, "hole_barrier_eV": 2.4, "hse06_band_gap_eV": 3.15, "interface_energy_J_per_m2": 1.92, "interface_energy_with_no_reservoir_J_per_m2": 2.25, "values_are": "means over the cells", "cells_without_a_result": 0, "barrier_standard_error_eV": 0.19, "barrier_standard_error_is": "from these cells' scatter", "chemical_potentials_against_the_elements_eV": {"Ga": -0.65, "N": -0.65, "V": -0.34, "Ni": -0.17}, "cells": [{"contact_face": "(110)", "contact_strains_percent": [-2.6, -3.0], "area_angstrom2": 61.6, "formula": "Ga63N63Ni56V28", "electron_barrier_eV": 0.43, "hole_barrier_eV": 2.73, "interface_energy_J_per_m2": 2.05, "rough_electron_barrier_at_the_opposite_face_eV": 1.8, "k_mesh": [4, 4, 1], "largest_force_eV_per_angstrom": 0.079, "relaxation_settled": true, "thickest_mixed_layer_angstrom": 0.0, "contact_atoms": 84, "contact_atoms_over_3.6_angstrom_from_the_semiconductors": 60, "structure_from_the_learned_potential": {"lattice_angstrom": [[6.377, 5.523, 0.0], [-7.971, 2.761, 0.0], [-2.544, -1.511, 38.155]], "species": ["V", "Ni", "Ni", "Ni", "Ni", "V", "Ni", "Ni", "Ni", "Ni", "V", "V", "V", "V", "V", "Ni", "Ni", "Ni", "Ni", "Ni", "Ni", "Ni", "Ni", "V", "Ga", "Ga", "Ga", "N", "Ga", "Ga", "Ga", "Ga", "N", "N", "N", "N", "N", "N", "Ga", "Ga", "Ga", "Ga", "Ga", "Ga", "Ga", "N", "N", "N", "N", "N", "N", "N", "Ga", "Ga", "Ga", "Ga", "Ga", "Ga", "Ga", "N", "N", "N", "N", "N", "N", "N", "Ga", "Ga", "Ga", "Ga", "Ga", "Ga", "Ga", "N", "N", "N", "N", "N", "N", "N", "Ga", "Ga", "Ga", "Ga", "Ga", "Ga", "Ga", "N", "N", "N", "N", "N", "N", "N", "Ga", "Ga", "Ga", "Ga", "Ga", "Ga", "Ga", "N", "N", "N", "N", "N", "N", "N", "Ga", "Ga", "Ga", "Ga", "Ga", "Ga", "Ga", "N", "N", "N", "N", "N", "N", "N", "Ga", "Ga", "Ga", "Ga", "Ga", "Ga", "Ga", "N", "N", "N", "N", "N", "N", "N", "Ga", "Ga", "Ga", "Ga", "Ga", "Ga", "Ga", "N", "N", "N", "N", "N", "N", "N", "V", "V", "V", "V", "Ni", "Ni", "Ni", "Ni", "Ni", "Ni", "Ni", "Ni", "Ni", "Ni", "Ni", "Ni", "V", "V", "V", "V", "Ni", "Ni", "Ni", "Ni", "V", "V", "V", "V", "Ni", "Ni", "Ni", "Ni", "Ni", "Ni", "Ni", "Ni", "V", "V", "V", "V", "Ni", "Ni", "Ni", "Ni", "Ni", "Ni", "Ni", "Ni", "V", "V", "V", "V", "Ni", "Ni", "Ni", "Ni", "Ni", "Ni", "Ni", "Ni"], "cartesian_positions_angstrom": [[3.516, 3.267, -15.228], [4.323, 5.573, -15.182], [-2.864, 4.169, -15.204], [-2.035, 6.476, -15.209], [-5.236, 3.721, -15.163], [-0.458, 4.646, -15.175], [-1.247, 2.32, -15.132], [1.929, 5.112, -15.112], [1.119, 2.815, -15.124], [0.356, 6.972, -15.107], [0.345, 0.503, -15.131], [-3.651, 1.858, -15.102], [5.568, 5.024, -13.191], [2.47, 2.31, -13.179], [-1.553, 3.724, -13.181], [3.239, 4.649, -13.132], [-3.117, 5.531, -13.191], [-0.741, 6.001, -13.121], [-3.942, 3.246, -13.097], [0.872, 4.146, -13.014], [-2.334, 1.406, -13.006], [-6.344, 2.78, -12.995], [0.046, 1.868, -12.936], [1.608, 6.431, -12.894], [-0.058, 5.472, -10.784], [3.262, 5.48, -10.78], [-4.782, 2.834, -10.769], [1.598, 6.437, -10.22], [-3.192, 5.517, -10.782], [-1.607, 2.655, -10.689], [1.502, 2.812, -10.697], [-7.858, 2.81, -10.693], [3.171, 3.658, -10.063], [-1.598, 6.463, -10.07], [-3.165, 3.672, -10.053], [-1.558, 0.855, -10.002], [-0.068, 3.681, -9.994], [-6.331, 3.734, -9.984], [3.186, 3.669, -8.107], [-1.598, 6.445, -8.11], [-3.181, 3.679, -8.099], [-1.588, 0.902, -8.059], [-0.015, 3.681, -8.057], [-6.364, 3.69, -8.05], [1.596, 6.439, -8.166], [3.172, 5.516, -7.485], [0.008, 5.535, -7.483], [-4.772, 2.741, -7.477], [-3.187, 5.519, -7.466], [-1.584, 8.276, -7.445], [-1.602, 2.749, -7.443], [1.592, 2.769, -7.441], [-4.777, 2.752, -5.513], [-3.188, 5.522, -5.509], [-1.597, 2.759, -5.494], [0.005, 5.53, -5.517], [0.003, -0.005, -5.496], [1.597, 2.764, -5.494], [3.181, 5.521, -5.518], [-6.372, 3.678, -4.873], [3.191, 3.684, -4.872], [-3.192, 3.681, -4.872], [-1.592, 6.437, -4.872], [-1.598, 0.914, -4.873], [-0.002, 3.686, -4.873], [1.595, 6.44, -4.872], [-6.377, 3.682, -2.917], [3.188, 3.682, -2.917], [-3.188, 3.682, -2.917], [-1.594, 6.443, -2.917], [-1.594, 0.92, -2.917], [0.0, 3.682, -2.917], [1.594, 6.443, -2.917], [-4.783, 2.761, -2.277], [-3.188, 5.522, -2.277], [-1.594, 2.761, -2.277], [0.0, 5.522, -2.277], [0.0, 0.0, -2.277], [1.594, 2.761, -2.277], [3.188, 5.522, -2.277], [-4.783, 2.761, -0.32], [-3.188, 5.522, -0.32], [-1.594, 2.761, -0.32], [0.0, 5.522, -0.32], [0.0, 0.0, -0.32], [1.594, 2.761, -0.32], [3.188, 5.522, -0.32], [-6.377, 3.682, 0.32], [3.188, 3.682, 0.32], [-3.188, 3.682, 0.32], [-1.594, 6.443, 0.32], [-1.594, 0.92, 0.32], [0.0, 3.682, 0.32], [1.594, 6.443, 0.32], [-6.377, 3.682, 2.277], [3.188, 3.682, 2.277], [-3.188, 3.682, 2.277], [-1.594, 6.443, 2.277], [-1.594, 0.92, 2.277], [0.0, 3.682, 2.277], [1.594, 6.443, 2.277], [-4.783, 2.761, 2.917], [-3.188, 5.522, 2.917], [-1.594, 2.761, 2.917], [0.0, 5.522, 2.917], [0.0, 0.0, 2.917], [1.594, 2.761, 2.917], [3.188, 5.522, 2.917], [-4.782, 2.767, 4.855], [-3.194, 5.524, 4.861], [-1.593, 2.765, 4.855], [0.002, 5.524, 4.856], [-0.0, 0.003, 4.855], [1.596, 2.77, 4.861], [3.194, 5.521, 4.86], [-6.38, 3.687, 5.508], [3.189, 3.684, 5.535], [-3.187, 3.68, 5.519], [-1.596, 6.442, 5.505], [-1.591, 0.927, 5.515], [-0.004, 3.685, 5.518], [1.599, 6.447, 5.502], [1.614, 6.454, 7.427], [-1.6, 6.429, 7.432], [-6.394, 3.701, 7.435], [-1.59, 0.935, 7.448], [-3.183, 3.679, 7.454], [-0.006, 3.683, 7.453], [3.189, 3.682, 7.487], [0.02, 5.54, 8.08], [-1.598, 8.268, 8.093], [-4.804, 2.774, 8.092], [3.202, 5.546, 8.111], [-3.177, 5.503, 8.123], [1.571, 2.767, 8.125], [-1.595, 2.765, 8.149], [0.101, 5.586, 9.985], [-4.896, 2.824, 9.998], [-1.598, 8.176, 10.003], [3.241, 5.571, 10.052], [-3.166, 5.467, 10.07], [1.537, 2.79, 10.077], [-1.587, 2.769, 10.101], [3.199, 3.693, 10.541], [-1.555, 6.357, 10.737], [1.672, 6.51, 10.742], [-6.482, 3.71, 10.746], [-0.038, 3.79, 10.767], [-1.497, 0.921, 10.788], [-3.255, 3.591, 10.779], [3.228, 3.688, 12.431], [-3.91, 2.295, 12.428], [-0.798, 5.049, 12.442], [0.041, 0.975, 12.475], [1.607, 5.58, 12.56], [4.059, 5.99, 12.587], [-3.212, 4.534, 12.58], [-2.33, 6.838, 12.602], [-5.625, 4.1, 12.597], [0.761, 3.26, 12.612], [0.023, 7.347, 12.83], [-1.589, 2.76, 12.849], [2.902, 5.022, 14.582], [-3.478, 5.93, 14.597], [0.516, 4.586, 14.616], [-4.294, 3.626, 14.606], [5.31, 5.486, 14.656], [2.109, 2.726, 14.663], [-1.879, 4.138, 14.711], [1.32, 6.866, 14.722], [-2.709, 1.778, 14.693], [-0.266, 2.26, 14.715], [-1.106, 6.396, 14.723], [-6.681, 3.193, 14.73], [4.22, 4.554, 16.708], [0.219, 5.924, 16.765], [1.031, 1.799, 16.764], [-2.967, 3.165, 16.748], [2.624, 6.371, 16.763], [-1.367, 7.77, 16.777], [-0.565, 3.63, 16.753], [-4.544, 5.0, 16.716], [-5.356, 2.713, 16.759], [-1.377, 1.338, 16.761], [-2.182, 5.481, 16.772], [1.818, 4.103, 16.718], [3.148, 3.62, 18.8], [-0.855, 5.002, 18.842], [-0.059, 0.86, 18.837], [-4.032, 2.231, 18.824], [1.546, 5.445, 18.842], [-2.438, 6.84, 18.846], [-1.646, 2.697, 18.842], [-5.626, 4.075, 18.82], [-0.053, 7.302, 18.842], [3.931, 5.92, 18.838], [-3.248, 4.543, 18.836], [0.738, 3.169, 18.832], [2.047, 2.675, 20.892], [-1.951, 4.06, 20.957], [5.225, 5.428, 20.952], [1.252, 6.795, 20.924], [0.454, 4.509, 20.93], [-3.515, 5.896, 20.912], [-2.734, 1.743, 20.918], [-6.719, 3.132, 20.886], [-1.134, 6.365, 20.932], [2.847, 4.976, 20.908], [-4.336, 3.596, 20.888], [-0.362, 2.23, 20.917]]}, "structure_relaxed_in_r2scan": {"lattice_angstrom": [[6.377, 5.523, 0.0], [-7.971, 2.761, 0.0], [-2.525, -1.542, 38.168]], "species": ["V", "Ni", "Ni", "Ni", "Ni", "V", "Ni", "Ni", "Ni", "Ni", "V", "V", "V", "V", "V", "Ni", "Ni", "Ni", "Ni", "Ni", "Ni", "Ni", "Ni", "V", "Ga", "Ga", "Ga", "N", "Ga", "Ga", "Ga", "Ga", "N", "N", "N", "N", "N", "N", "Ga", "Ga", "Ga", "Ga", "Ga", "Ga", "Ga", "N", "N", "N", "N", "N", "N", "N", "Ga", "Ga", "Ga", "Ga", "Ga", "Ga", "Ga", "N", "N", "N", "N", "N", "N", "N", "Ga", "Ga", "Ga", "Ga", "Ga", "Ga", "Ga", "N", "N", "N", "N", "N", "N", "N", "Ga", "Ga", "Ga", "Ga", "Ga", "Ga", "Ga", "N", "N", "N", "N", "N", "N", "N", "Ga", "Ga", "Ga", "Ga", "Ga", "Ga", "Ga", "N", "N", "N", "N", "N", "N", "N", "Ga", "Ga", "Ga", "Ga", "Ga", "Ga", "Ga", "N", "N", "N", "N", "N", "N", "N", "Ga", "Ga", "Ga", "Ga", "Ga", "Ga", "Ga", "N", "N", "N", "N", "N", "N", "N", "Ga", "Ga", "Ga", "Ga", "Ga", "Ga", "Ga", "N", "N", "N", "N", "N", "N", "N", "V", "V", "V", "V", "Ni", "Ni", "Ni", "Ni", "Ni", "Ni", "Ni", "Ni", "Ni", "Ni", "Ni", "Ni", "V", "V", "V", "V", "Ni", "Ni", "Ni", "Ni", "V", "V", "V", "V", "Ni", "Ni", "Ni", "Ni", "Ni", "Ni", "Ni", "Ni", "V", "V", "V", "V", "Ni", "Ni", "Ni", "Ni", "Ni", "Ni", "Ni", "Ni", "V", "V", "V", "V", "Ni", "Ni", "Ni", "Ni", "Ni", "Ni", "Ni", "Ni"], "cartesian_positions_angstrom": [[3.557, 3.322, -15.237], [4.34, 5.62, -15.191], [-2.838, 4.214, -15.201], [-2.016, 6.519, -15.2], [-5.206, 3.777, -15.154], [-0.424, 4.719, -15.174], [-1.217, 2.367, -15.091], [1.951, 5.162, -15.119], [1.151, 2.875, -15.083], [0.371, 7.024, -15.098], [0.372, 0.56, -15.131], [-3.618, 1.916, -15.122], [5.533, 5.046, -13.188], [2.422, 2.309, -13.144], [-1.595, 3.72, -13.154], [3.211, 4.648, -13.141], [-3.152, 5.536, -13.198], [-0.785, 6.011, -13.113], [-3.976, 3.26, -13.118], [0.828, 4.159, -12.992], [-2.365, 1.415, -13.02], [-6.375, 2.786, -13.002], [0.024, 1.875, -12.902], [1.587, 6.43, -12.972], [-0.055, 5.471, -10.789], [3.241, 5.49, -10.799], [-4.778, 2.81, -10.79], [1.591, 6.434, -10.172], [-3.2, 5.518, -10.782], [-1.598, 2.651, -10.706], [1.505, 2.814, -10.698], [-7.863, 2.803, -10.729], [3.171, 3.666, -10.055], [-1.6, 6.458, -10.069], [-3.166, 3.668, -10.059], [-1.563, 0.852, -10.008], [-0.064, 3.681, -9.985], [-6.331, 3.725, -9.997], [3.186, 3.672, -8.113], [-1.597, 6.445, -8.121], [-3.18, 3.677, -8.114], [-1.588, 0.899, -8.078], [-0.014, 3.682, -8.062], [-6.363, 3.687, -8.071], [1.595, 6.438, -8.166], [3.174, 5.517, -7.469], [0.006, 5.536, -7.468], [-4.77, 2.743, -7.468], [-3.186, 5.518, -7.459], [-1.584, 8.276, -7.44], [-1.602, 2.747, -7.437], [1.594, 2.766, -7.435], [-4.777, 2.752, -5.518], [-3.187, 5.52, -5.514], [-1.598, 2.757, -5.5], [0.004, 5.529, -5.518], [0.003, -0.006, -5.503], [1.597, 2.762, -5.499], [3.181, 5.52, -5.519], [-6.371, 3.677, -4.862], [3.192, 3.683, -4.861], [-3.191, 3.681, -4.861], [-1.593, 6.438, -4.86], [-1.597, 0.914, -4.862], [-0.001, 3.685, -4.862], [1.595, 6.441, -4.86], [-6.377, 3.682, -2.917], [3.188, 3.682, -2.917], [-3.188, 3.682, -2.917], [-1.594, 6.443, -2.917], [-1.594, 0.92, -2.917], [0.0, 3.682, -2.917], [1.594, 6.443, -2.917], [-4.783, 2.761, -2.277], [-3.188, 5.522, -2.277], [-1.594, 2.761, -2.277], [0.0, 5.522, -2.277], [0.0, 0.0, -2.277], [1.594, 2.761, -2.277], [3.188, 5.522, -2.277], [-4.783, 2.761, -0.32], [-3.188, 5.522, -0.32], [-1.594, 2.761, -0.32], [0.0, 5.522, -0.32], [0.0, 0.0, -0.32], [1.594, 2.761, -0.32], [3.188, 5.522, -0.32], [-6.377, 3.682, 0.32], [3.188, 3.682, 0.32], [-3.188, 3.682, 0.32], [-1.594, 6.443, 0.32], [-1.594, 0.92, 0.32], [0.0, 3.682, 0.32], [1.594, 6.443, 0.32], [-6.377, 3.682, 2.277], [3.188, 3.682, 2.277], [-3.188, 3.682, 2.277], [-1.594, 6.443, 2.277], [-1.594, 0.92, 2.277], [0.0, 3.682, 2.277], [1.594, 6.443, 2.277], [-4.783, 2.761, 2.917], [-3.188, 5.522, 2.917], [-1.594, 2.761, 2.917], [0.0, 5.522, 2.917], [0.0, 0.0, 2.917], [1.594, 2.761, 2.917], [3.188, 5.522, 2.917], [-4.781, 2.769, 4.863], [-3.194, 5.526, 4.868], [-1.593, 2.767, 4.862], [0.003, 5.526, 4.863], [0.0, 0.006, 4.862], [1.597, 2.773, 4.868], [3.195, 5.522, 4.867], [-6.379, 3.691, 5.5], [3.19, 3.687, 5.532], [-3.186, 3.684, 5.509], [-1.594, 6.446, 5.496], [-1.59, 0.93, 5.508], [-0.002, 3.688, 5.51], [1.601, 6.449, 5.495], [1.621, 6.459, 7.434], [-1.597, 6.436, 7.436], [-6.39, 3.709, 7.443], [-1.589, 0.939, 7.456], [-3.181, 3.687, 7.458], [-0.002, 3.688, 7.46], [3.191, 3.69, 7.501], [0.023, 5.545, 8.059], [-1.595, 8.275, 8.073], [-4.799, 2.781, 8.066], [3.207, 5.552, 8.108], [-3.174, 5.514, 8.107], [1.576, 2.775, 8.119], [-1.592, 2.772, 8.129], [0.105, 5.604, 9.978], [-4.882, 2.824, 9.991], [-1.59, 8.188, 10.0], [3.255, 5.595, 10.08], [-3.152, 5.468, 10.079], [1.53, 2.796, 10.102], [-1.586, 2.789, 10.104], [3.203, 3.699, 10.534], [-1.547, 6.372, 10.71], [1.672, 6.525, 10.711], [-6.47, 3.706, 10.708], [-0.039, 3.812, 10.749], [-1.472, 0.938, 10.779], [-3.26, 3.61, 10.745], [3.282, 3.726, 12.417], [-3.887, 2.312, 12.46], [-0.748, 5.066, 12.453], [0.071, 0.996, 12.486], [1.64, 5.589, 12.616], [4.089, 6.002, 12.652], [-3.205, 4.548, 12.623], [-2.303, 6.836, 12.666], [-5.604, 4.11, 12.621], [0.804, 3.273, 12.672], [0.034, 7.364, 12.84], [-1.552, 2.764, 12.875], [2.888, 4.983, 14.616], [-3.505, 5.901, 14.634], [0.486, 4.562, 14.65], [-4.325, 3.591, 14.619], [5.281, 5.456, 14.686], [2.087, 2.706, 14.645], [-1.899, 4.106, 14.716], [1.291, 6.838, 14.722], [-2.738, 1.758, 14.713], [-0.309, 2.232, 14.779], [-1.118, 6.37, 14.742], [-6.72, 3.166, 14.752], [4.171, 4.503, 16.778], [0.18, 5.873, 16.821], [0.987, 1.752, 16.8], [-3.012, 3.125, 16.791], [2.588, 6.326, 16.772], [-1.397, 7.729, 16.798], [-0.608, 3.596, 16.789], [-4.586, 4.955, 16.728], [-5.394, 2.666, 16.764], [-1.418, 1.298, 16.785], [-2.219, 5.446, 16.783], [1.778, 4.052, 16.719], [3.124, 3.593, 18.838], [-0.883, 4.972, 18.895], [-0.082, 0.831, 18.887], [-4.047, 2.206, 18.851], [1.536, 5.409, 18.849], [-2.445, 6.814, 18.867], [-1.658, 2.665, 18.862], [-5.641, 4.038, 18.825], [-0.073, 7.28, 18.856], [3.909, 5.906, 18.857], [-3.274, 4.531, 18.842], [0.711, 3.144, 18.839], [2.086, 2.699, 20.866], [-1.916, 4.076, 20.941], [5.255, 5.446, 20.968], [1.293, 6.816, 20.909], [0.493, 4.518, 20.947], [-3.48, 5.903, 20.939], [-2.697, 1.752, 20.959], [-6.68, 3.143, 20.909], [-1.107, 6.387, 20.955], [2.871, 5.0, 20.934], [-4.31, 3.614, 20.907], [-0.334, 2.248, 20.939]]}}, {"contact_face": "(112)", "contact_strains_percent": [-1.4, -3.7], "area_angstrom2": 35.2, "formula": "Ga33N34Ni25V14", "electron_barrier_eV": 1.3, "hole_barrier_eV": 1.85, "interface_energy_J_per_m2": 2.04, "rough_electron_barrier_at_the_opposite_face_eV": 0.57, "k_mesh": [6, 4, 1], "largest_force_eV_per_angstrom": 0.071, "relaxation_settled": true, "thickest_mixed_layer_angstrom": 1.6, "contact_atoms": 39, "contact_atoms_over_3.6_angstrom_from_the_semiconductors": 20, "structure_from_the_learned_potential": {"lattice_angstrom": [[4.783, 2.761, 0.0], [-3.188, 5.523, 0.0], [2.62, -0.743, 34.315]], "species": ["Ni", "Ni", "Ni", "Ni", "V", "V", "Ni", "Ga", "Ni", "N", "N", "V", "V", "Ni", "Ga", "Ga", "N", "N", "Ga", "N", "N", "Ga", "Ga", "Ga", "Ga", "Ga", "N", "N", "N", "N", "Ga", "Ga", "Ga", "Ga", "N", "N", "N", "N", "Ga", "Ga", "Ga", "Ga", "N", "N", "N", "N", "Ga", "Ga", "Ga", "Ga", "N", "N", "N", "N", "Ga", "Ga", "Ga", "Ga", "N", "N", "N", "N", "Ga", "Ga", "Ga", "Ga", "N", "N", "N", "N", "Ga", "Ga", "Ga", "Ga", "N", "N", "N", "N", "Ni", "Ni", "V", "V", "Ni", "Ni", "Ni", "Ni", "V", "V", "Ni", "Ni", "Ni", "Ni", "V", "V", "Ni", "Ni", "Ni", "Ni", "V", "V", "Ni", "Ni", "Ni", "Ni", "V", "V"], "cartesian_positions_angstrom": [[2.611, 1.907, -13.481], [-1.361, 3.233, -13.357], [1.751, 7.717, -12.833], [0.982, 3.694, -12.813], [3.262, 3.727, -11.99], [-0.75, 5.338, -12.188], [0.861, 1.562, -11.851], [1.714, 5.71, -11.45], [-0.77, 3.342, -10.947], [-1.602, 6.598, -10.032], [3.374, 3.381, -9.992], [-2.975, 5.33, -10.308], [1.562, 3.07, -10.305], [-0.009, 5.444, -9.871], [-0.063, 3.673, -8.232], [1.599, 6.391, -8.2], [-3.178, 5.493, -7.469], [1.578, 2.795, -7.492], [3.217, 3.694, -8.033], [-0.005, 5.515, -7.462], [3.182, 5.521, -7.478], [1.597, 0.944, -7.989], [-1.591, 2.767, -5.51], [0.007, 5.518, -5.491], [0.002, -0.016, -5.485], [1.584, 2.777, -5.496], [1.597, 6.435, -4.881], [-1.595, 6.448, -4.898], [3.19, 3.682, -4.896], [-0.005, 3.682, -4.881], [1.594, 6.443, -2.917], [-1.594, 6.443, -2.917], [3.188, 3.682, -2.917], [0.0, 3.682, -2.917], [-1.594, 2.761, -2.277], [0.0, 5.522, -2.277], [0.0, 0.0, -2.277], [1.594, 2.761, -2.277], [-1.594, 2.761, -0.32], [0.0, 5.522, -0.32], [0.0, 0.0, -0.32], [1.594, 2.761, -0.32], [1.594, 6.443, 0.32], [-1.594, 6.443, 0.32], [3.188, 3.682, 0.32], [0.0, 3.682, 0.32], [1.594, 6.443, 2.277], [-1.594, 6.443, 2.277], [3.188, 3.682, 2.277], [0.0, 3.682, 2.277], [-1.594, 2.761, 2.917], [0.0, 5.522, 2.917], [0.0, 0.0, 2.917], [1.594, 2.761, 2.917], [-1.591, 2.76, 4.869], [-0.002, 5.528, 4.862], [0.0, 0.002, 4.863], [1.596, 2.767, 4.866], [1.593, 6.444, 5.504], [-1.598, 6.447, 5.51], [3.191, 3.677, 5.52], [0.002, 3.691, 5.508], [1.6, 6.444, 7.444], [1.581, 0.935, 7.453], [0.003, 3.701, 7.451], [3.192, 3.665, 7.474], [-1.588, 2.762, 8.064], [1.577, 2.763, 8.114], [-0.008, 5.556, 8.105], [-3.171, 5.503, 8.123], [-1.513, 2.74, 9.992], [-0.027, 5.572, 10.042], [1.55, 2.81, 10.077], [1.607, 8.226, 10.076], [3.213, 3.654, 10.553], [-0.025, 3.747, 10.658], [1.656, 6.365, 10.724], [1.534, 0.951, 10.792], [3.1, 3.586, 12.406], [-0.292, 4.609, 12.418], [1.82, 5.659, 12.493], [1.201, 1.058, 12.702], [0.108, 6.865, 13.591], [-0.722, 2.636, 13.613], [-2.296, 4.545, 14.004], [1.597, 3.099, 14.106], [4.033, 3.394, 14.746], [0.058, 4.775, 14.766], [2.348, 5.147, 15.326], [1.561, 0.988, 15.364], [0.729, 6.834, 15.985], [-0.081, 2.687, 15.994], [-1.717, 4.398, 16.584], [2.268, 3.026, 16.576], [-0.142, 0.589, 17.204], [0.661, 4.729, 17.204], [-0.98, 6.429, 17.793], [3.003, 5.039, 17.803], [1.404, 6.756, 18.398], [0.603, 2.613, 18.433], [2.953, 2.938, 19.048], [-1.034, 4.329, 19.026], [0.518, 0.511, 19.658], [1.3, 4.621, 19.665], [-0.365, 6.367, 20.211], [-1.133, 2.228, 20.213]]}, "structure_relaxed_in_r2scan": {"lattice_angstrom": [[4.783, 2.761, 0.0], [-3.188, 5.523, 0.0], [2.461, -0.658, 34.381]], "species": ["Ni", "Ni", "Ni", "Ni", "V", "V", "Ni", "Ga", "Ni", "N", "N", "V", "V", "Ni", "Ga", "Ga", "N", "N", "Ga", "N", "N", "Ga", "Ga", "Ga", "Ga", "Ga", "N", "N", "N", "N", "Ga", "Ga", "Ga", "Ga", "N", "N", "N", "N", "Ga", "Ga", "Ga", "Ga", "N", "N", "N", "N", "Ga", "Ga", "Ga", "Ga", "N", "N", "N", "N", "Ga", "Ga", "Ga", "Ga", "N", "N", "N", "N", "Ga", "Ga", "Ga", "Ga", "N", "N", "N", "N", "Ga", "Ga", "Ga", "Ga", "N", "N", "N", "N", "Ni", "Ni", "V", "V", "Ni", "Ni", "Ni", "Ni", "V", "V", "Ni", "Ni", "Ni", "Ni", "V", "V", "Ni", "Ni", "Ni", "Ni", "V", "V", "Ni", "Ni", "Ni", "Ni", "V", "V"], "cartesian_positions_angstrom": [[2.707, 1.861, -13.51], [-1.276, 3.194, -13.389], [1.816, 7.702, -12.878], [1.062, 3.675, -12.829], [3.355, 3.722, -11.994], [-0.694, 5.298, -12.274], [0.93, 1.552, -11.889], [1.741, 5.696, -11.505], [-0.763, 3.329, -11.017], [-1.641, 6.634, -10.005], [3.344, 3.313, -10.023], [-2.94, 5.33, -10.332], [1.519, 3.109, -10.325], [-0.034, 5.433, -9.95], [-0.073, 3.69, -8.246], [1.563, 6.398, -8.231], [-3.192, 5.508, -7.465], [1.566, 2.805, -7.463], [3.198, 3.688, -8.063], [-0.027, 5.521, -7.438], [3.165, 5.523, -7.492], [1.585, 0.96, -7.992], [-1.6, 2.768, -5.532], [-0.001, 5.518, -5.496], [-0.007, -0.014, -5.5], [1.577, 2.781, -5.5], [1.593, 6.437, -4.869], [-1.602, 6.45, -4.878], [3.185, 3.686, -4.878], [-0.015, 3.683, -4.866], [1.594, 6.443, -2.917], [-1.594, 6.443, -2.917], [3.188, 3.682, -2.917], [0.0, 3.682, -2.917], [-1.594, 2.761, -2.277], [0.0, 5.522, -2.277], [0.0, 0.0, -2.277], [1.594, 2.761, -2.277], [-1.594, 2.761, -0.32], [0.0, 5.522, -0.32], [0.0, 0.0, -0.32], [1.594, 2.761, -0.32], [1.594, 6.443, 0.32], [-1.594, 6.443, 0.32], [3.188, 3.682, 0.32], [0.0, 3.682, 0.32], [1.594, 6.443, 2.277], [-1.594, 6.443, 2.277], [3.188, 3.682, 2.277], [0.0, 3.682, 2.277], [-1.594, 2.761, 2.917], [0.0, 5.522, 2.917], [0.0, 0.0, 2.917], [1.594, 2.761, 2.917], [-1.586, 2.757, 4.88], [0.001, 5.526, 4.872], [0.004, -0.001, 4.872], [1.6, 2.764, 4.876], [1.6, 6.442, 5.496], [-1.593, 6.445, 5.504], [3.197, 3.676, 5.515], [0.008, 3.689, 5.502], [1.611, 6.442, 7.45], [1.594, 0.931, 7.463], [0.015, 3.7, 7.461], [3.203, 3.662, 7.483], [-1.576, 2.76, 8.053], [1.591, 2.762, 8.104], [0.006, 5.553, 8.091], [-3.161, 5.501, 8.115], [-1.496, 2.733, 9.996], [-0.011, 5.567, 10.053], [1.56, 2.807, 10.087], [1.62, 8.216, 10.089], [3.226, 3.654, 10.562], [-0.016, 3.748, 10.647], [1.671, 6.348, 10.726], [1.553, 0.95, 10.755], [3.1, 3.517, 12.42], [-0.214, 4.582, 12.452], [1.885, 5.599, 12.495], [1.291, 0.982, 12.7], [0.148, 6.8, 13.618], [-0.667, 2.599, 13.615], [-2.301, 4.517, 13.988], [1.631, 3.056, 14.13], [4.03, 3.372, 14.749], [0.052, 4.74, 14.783], [2.342, 5.146, 15.293], [1.548, 0.959, 15.38], [0.693, 6.84, 15.996], [-0.107, 2.684, 16.001], [-1.77, 4.397, 16.613], [2.223, 3.029, 16.616], [-0.186, 0.608, 17.218], [0.61, 4.749, 17.215], [-1.033, 6.446, 17.822], [2.946, 5.057, 17.803], [1.361, 6.789, 18.415], [0.546, 2.636, 18.446], [2.904, 2.972, 19.08], [-1.098, 4.356, 19.054], [0.462, 0.544, 19.719], [1.235, 4.651, 19.682], [-0.408, 6.414, 20.214], [-1.186, 2.276, 20.202]]}}, {"contact_face": "(101)", "contact_strains_percent": [-1.2, -4.7], "area_angstrom2": 52.8, "formula": "Ga54N55Ni39V20", "electron_barrier_eV": 0.66, "hole_barrier_eV": 2.49, "interface_energy_J_per_m2": 2.07, "rough_electron_barrier_at_the_opposite_face_eV": 1.27, "k_mesh": [4, 4, 1], "largest_force_eV_per_angstrom": 0.058, "relaxation_settled": true, "thickest_mixed_layer_angstrom": 0.5, "contact_atoms": 59, "contact_atoms_over_3.6_angstrom_from_the_semiconductors": 38, "structure_from_the_learned_potential": {"lattice_angstrom": [[-3.188, 5.523, 0.0], [-6.377, -5.523, 0.0], [3.208, 0.019, 36.201]], "species": ["Ni", "Ni", "Ni", "Ni", "Ni", "Ni", "Ni", "Ni", "V", "V", "V", "V", "Ni", "Ni", "Ni", "Ni", "N", "Ni", "Ni", "Ga", "Ga", "Ga", "Ga", "Ga", "Ga", "N", "N", "N", "N", "N", "N", "Ga", "Ga", "Ga", "Ga", "Ga", "Ga", "N", "N", "N", "N", "N", "N", "Ga", "Ga", "Ga", "Ga", "Ga", "Ga", "N", "N", "N", "N", "N", "N", "Ga", "Ga", "Ga", "Ga", "Ga", "Ga", "N", "N", "N", "N", "N", "N", "Ga", "Ga", "Ga", "Ga", "Ga", "Ga", "N", "N", "N", "N", "N", "N", "Ga", "Ga", "Ga", "Ga", "Ga", "Ga", "N", "N", "N", "N", "N", "N", "Ga", "Ga", "Ga", "Ga", "Ga", "Ga", "N", "N", "N", "N", "N", "N", "Ga", "Ga", "Ga", "Ga", "Ga", "Ga", "N", "N", "N", "N", "N", "N", "Ga", "Ga", "Ga", "Ga", "Ga", "Ga", "N", "N", "N", "N", "N", "N", "Ni", "V", "V", "V", "V", "Ni", "Ni", "Ni", "Ni", "Ni", "Ni", "Ni", "Ni", "V", "V", "V", "V", "Ni", "Ni", "Ni", "Ni", "Ni", "Ni", "Ni", "Ni", "V", "V", "V", "V", "Ni", "Ni", "Ni", "Ni", "Ni", "Ni", "Ni", "Ni", "V", "V", "V", "V"], "cartesian_positions_angstrom": [[-4.104, -1.302, -15.422], [-7.307, 0.105, -15.403], [-0.91, 1.468, -15.413], [-4.093, 2.844, -15.402], [-5.086, 0.755, -14.575], [-1.872, -0.624, -14.572], [-8.272, -1.96, -14.57], [-5.089, -3.37, -14.496], [-9.241, 0.046, -13.733], [-2.852, 1.484, -13.716], [-5.994, -1.278, -13.566], [-6.036, 2.801, -13.596], [-3.728, -0.668, -13.043], [-7.077, -3.336, -13.041], [-7.09, 0.641, -13.006], [-3.817, 3.462, -12.952], [-4.647, -2.479, -12.742], [-1.581, 0.097, -12.256], [-4.85, 1.224, -12.225], [-1.578, 2.712, -10.836], [-6.438, -0.013, -10.765], [-4.779, -2.753, -10.734], [-4.762, 2.955, -10.688], [-9.44, -0.045, -10.709], [-3.296, -0.042, -10.621], [-1.6, 0.853, -10.118], [-4.838, 0.985, -10.085], [-6.378, -1.842, -10.091], [-7.971, 0.96, -10.03], [-3.094, 3.664, -10.006], [-3.223, -1.85, -9.986], [-6.378, -1.844, -8.121], [-1.588, 0.894, -8.112], [-7.975, 0.93, -8.075], [-3.154, 3.665, -8.066], [-4.804, 0.941, -8.089], [-3.2, -1.847, -8.049], [-3.202, 0.012, -7.48], [-6.382, -0.004, -7.476], [-9.562, -0.011, -7.466], [-7.947, -2.792, -7.47], [-4.776, 2.77, -7.458], [-4.796, -2.76, -7.45], [-6.378, -0.003, -5.508], [-4.78, 2.762, -5.497], [-4.788, -2.76, -5.496], [-3.191, 0.006, -5.508], [-7.962, -2.77, -5.507], [0.0, -0.003, -5.502], [-7.971, 0.919, -4.877], [-3.189, -1.838, -4.88], [-6.38, -1.84, -4.873], [-4.786, 0.92, -4.877], [-3.181, 3.677, -4.879], [-1.595, 0.915, -4.876], [-7.971, 0.92, -2.917], [-3.188, -1.841, -2.917], [-6.377, -1.841, -2.917], [-4.783, 0.92, -2.917], [-3.188, 3.682, -2.917], [-1.594, 0.92, -2.917], [-6.377, 0.0, -2.277], [-4.783, 2.761, -2.277], [-4.783, -2.761, -2.277], [-3.188, 0.0, -2.277], [-7.971, -2.761, -2.277], [0.0, 0.0, -2.277], [-6.377, 0.0, -0.32], [-4.783, 2.761, -0.32], [-4.783, -2.761, -0.32], [-3.188, 0.0, -0.32], [-7.971, -2.761, -0.32], [0.0, 0.0, -0.32], [-7.971, 0.92, 0.32], [-3.188, -1.841, 0.32], [-6.377, -1.841, 0.32], [-4.783, 0.92, 0.32], [-3.188, 3.682, 0.32], [-1.594, 0.92, 0.32], [-7.971, 0.92, 2.277], [-3.188, -1.841, 2.277], [-6.377, -1.841, 2.277], [-4.783, 0.92, 2.277], [-3.188, 3.682, 2.277], [-1.594, 0.92, 2.277], [-6.377, 0.0, 2.917], [-4.783, 2.761, 2.917], [-4.783, -2.761, 2.917], [-3.188, 0.0, 2.917], [-7.971, -2.761, 2.917], [0.0, 0.0, 2.917], [-6.378, 0.004, 4.856], [-4.783, 2.763, 4.862], [-4.782, -2.758, 4.867], [-3.184, -0.003, 4.864], [-7.974, -2.753, 4.86], [0.006, 0.004, 4.856], [-7.969, 0.919, 5.522], [-3.187, -1.845, 5.519], [-6.382, -1.833, 5.511], [-4.785, 0.917, 5.504], [-3.192, 3.692, 5.518], [-1.585, 0.927, 5.503], [-1.573, 0.931, 7.435], [-4.777, 0.911, 7.438], [-6.394, -1.825, 7.446], [-3.203, 3.701, 7.459], [-7.969, 0.921, 7.463], [-3.183, -1.853, 7.467], [-3.166, 0.013, 8.049], [-4.817, -2.757, 8.08], [-1.614, 2.771, 8.096], [-4.764, 2.734, 8.101], [-6.373, 0.005, 8.148], [-6.367, -5.506, 8.159], [-3.09, 0.0, 9.97], [-1.675, 2.754, 10.013], [-4.835, -2.716, 10.01], [-4.781, 2.684, 10.05], [-6.366, -0.018, 10.098], [-6.343, -5.432, 10.123], [-3.186, -1.861, 10.404], [-6.473, -1.865, 10.713], [-4.716, 0.831, 10.73], [-3.234, 3.722, 10.73], [-1.581, 0.968, 10.759], [-7.896, 1.01, 10.776], [-3.021, -1.692, 12.221], [-3.782, 4.069, 12.522], [-6.96, -2.3, 12.545], [-4.224, 0.389, 12.559], [-7.383, 1.502, 12.594], [-1.774, 0.744, 12.762], [-8.187, -0.492, 13.517], [-4.969, -1.811, 13.544], [-4.941, 2.331, 13.586], [-6.042, -3.916, 14.151], [-2.61, 2.827, 14.156], [-5.989, 0.246, 14.207], [-2.701, -1.054, 14.386], [-3.707, 5.036, 15.063], [-3.677, 0.926, 15.125], [-6.908, 2.321, 15.123], [-6.886, -1.829, 15.147], [-7.877, 0.242, 15.901], [-1.437, 1.577, 15.923], [-4.657, -1.13, 15.943], [-4.648, 2.986, 15.945], [-2.429, -0.488, 16.774], [-5.631, -3.246, 16.737], [-2.45, 3.635, 16.708], [-5.65, 0.896, 16.733], [-6.605, -1.19, 17.552], [-3.409, 1.562, 17.558], [-3.403, -2.572, 17.552], [-0.213, 0.17, 17.546], [-7.556, -3.286, 18.355], [-4.37, -0.513, 18.368], [-7.561, 0.862, 18.348], [-4.371, 3.616, 18.372], [-2.158, 0.146, 19.197], [-5.34, -2.622, 19.181], [-8.536, -1.248, 19.18], [-5.352, 1.537, 19.217], [-6.307, -0.57, 19.969], [-3.114, 2.197, 20.013], [-3.129, -1.925, 20.036], [-6.309, -4.717, 19.982]]}, "structure_relaxed_in_r2scan": {"lattice_angstrom": [[-3.188, 5.523, 0.0], [-6.377, -5.523, 0.0], [3.186, 0.166, 36.326]], "species": ["Ni", "Ni", "Ni", "Ni", "Ni", "Ni", "Ni", "Ni", "V", "V", "V", "V", "Ni", "Ni", "Ni", "Ni", "N", "Ni", "Ni", "Ga", "Ga", "Ga", "Ga", "Ga", "Ga", "N", "N", "N", "N", "N", "N", "Ga", "Ga", "Ga", "Ga", "Ga", "Ga", "N", "N", "N", "N", "N", "N", "Ga", "Ga", "Ga", "Ga", "Ga", "Ga", "N", "N", "N", "N", "N", "N", "Ga", "Ga", "Ga", "Ga", "Ga", "Ga", "N", "N", "N", "N", "N", "N", "Ga", "Ga", "Ga", "Ga", "Ga", "Ga", "N", "N", "N", "N", "N", "N", "Ga", "Ga", "Ga", "Ga", "Ga", "Ga", "N", "N", "N", "N", "N", "N", "Ga", "Ga", "Ga", "Ga", "Ga", "Ga", "N", "N", "N", "N", "N", "N", "Ga", "Ga", "Ga", "Ga", "Ga", "Ga", "N", "N", "N", "N", "N", "N", "Ga", "Ga", "Ga", "Ga", "Ga", "Ga", "N", "N", "N", "N", "N", "N", "Ni", "V", "V", "V", "V", "Ni", "Ni", "Ni", "Ni", "Ni", "Ni", "Ni", "Ni", "V", "V", "V", "V", "Ni", "Ni", "Ni", "Ni", "Ni", "Ni", "Ni", "Ni", "V", "V", "V", "V", "Ni", "Ni", "Ni", "Ni", "Ni", "Ni", "Ni", "Ni", "V", "V", "V", "V"], "cartesian_positions_angstrom": [[-4.112, -1.413, -15.477], [-7.284, -0.026, -15.444], [-0.866, 1.306, -15.432], [-4.078, 2.706, -15.486], [-5.093, 0.645, -14.614], [-1.878, -0.796, -14.7], [-8.233, -2.113, -14.634], [-5.092, -3.489, -14.542], [-9.189, -0.102, -13.777], [-2.788, 1.339, -13.713], [-6.007, -1.396, -13.58], [-6.05, 2.709, -13.64], [-3.728, -0.735, -13.112], [-7.088, -3.47, -13.012], [-7.056, 0.543, -13.051], [-3.793, 3.283, -13.089], [-4.641, -2.541, -12.754], [-1.515, -0.174, -12.405], [-4.84, 1.155, -12.239], [-1.591, 2.736, -10.824], [-6.469, 0.01, -10.768], [-4.766, -2.714, -10.736], [-4.738, 2.963, -10.753], [-9.529, 0.067, -10.708], [-3.225, 0.012, -10.675], [-1.629, 0.935, -10.004], [-4.824, 0.99, -10.109], [-6.378, -1.817, -10.097], [-7.99, 0.998, -10.037], [-3.105, 3.735, -10.033], [-3.198, -1.815, -10.02], [-6.382, -1.817, -8.133], [-1.605, 0.939, -8.072], [-7.985, 0.96, -8.091], [-3.163, 3.706, -8.096], [-4.798, 0.961, -8.123], [-3.194, -1.817, -8.083], [-3.215, 0.029, -7.459], [-6.384, 0.028, -7.483], [-9.568, 0.022, -7.448], [-7.958, -2.739, -7.448], [-4.776, 2.791, -7.467], [-4.793, -2.727, -7.454], [-6.38, 0.014, -5.521], [-4.783, 2.775, -5.511], [-4.79, -2.744, -5.506], [-3.2, 0.016, -5.507], [-7.968, -2.747, -5.503], [-0.003, 0.012, -5.502], [-7.972, 0.934, -4.87], [-3.19, -1.828, -4.871], [-6.379, -1.822, -4.866], [-4.791, 0.935, -4.869], [-3.19, 3.692, -4.866], [-1.6, 0.931, -4.868], [-7.971, 0.92, -2.917], [-3.188, -1.841, -2.917], [-6.377, -1.841, -2.917], [-4.783, 0.92, -2.917], [-3.188, 3.682, -2.917], [-1.594, 0.92, -2.917], [-6.377, 0.0, -2.277], [-4.783, 2.761, -2.277], [-4.783, -2.761, -2.277], [-3.188, 0.0, -2.277], [-7.971, -2.761, -2.277], [0.0, 0.0, -2.277], [-6.377, 0.0, -0.32], [-4.783, 2.761, -0.32], [-4.783, -2.761, -0.32], [-3.188, 0.0, -0.32], [-7.971, -2.761, -0.32], [0.0, 0.0, -0.32], [-7.971, 0.92, 0.32], [-3.188, -1.841, 0.32], [-6.377, -1.841, 0.32], [-4.783, 0.92, 0.32], [-3.188, 3.682, 0.32], [-1.594, 0.92, 0.32], [-7.971, 0.92, 2.277], [-3.188, -1.841, 2.277], [-6.377, -1.841, 2.277], [-4.783, 0.92, 2.277], [-3.188, 3.682, 2.277], [-1.594, 0.92, 2.277], [-6.377, 0.0, 2.917], [-4.783, 2.761, 2.917], [-4.783, -2.761, 2.917], [-3.188, 0.0, 2.917], [-7.971, -2.761, 2.917], [0.0, 0.0, 2.917], [-6.38, -0.005, 4.86], [-4.783, 2.754, 4.866], [-4.785, -2.767, 4.871], [-3.185, -0.012, 4.869], [-7.975, -2.762, 4.864], [0.004, -0.004, 4.862], [-7.969, 0.912, 5.514], [-3.188, -1.855, 5.511], [-6.384, -1.842, 5.508], [-4.785, 0.908, 5.495], [-3.192, 3.681, 5.512], [-1.586, 0.919, 5.5], [-1.576, 0.92, 7.443], [-4.775, 0.896, 7.438], [-6.395, -1.839, 7.455], [-3.196, 3.683, 7.464], [-7.969, 0.908, 7.464], [-3.181, -1.869, 7.467], [-3.168, -0.007, 8.035], [-4.813, -2.77, 8.072], [-1.61, 2.758, 8.103], [-4.762, 2.719, 8.086], [-6.372, -0.006, 8.136], [-6.366, -5.522, 8.138], [-3.091, -0.036, 9.968], [-1.675, 2.724, 10.047], [-4.829, -2.726, 10.015], [-4.784, 2.663, 10.046], [-6.366, -0.024, 10.102], [-6.36, -5.451, 10.112], [-3.18, -1.884, 10.422], [-6.465, -1.876, 10.715], [-4.705, 0.809, 10.72], [-3.242, 3.708, 10.718], [-1.597, 0.929, 10.716], [-7.914, 0.986, 10.757], [-3.04, -1.811, 12.265], [-3.777, 4.03, 12.518], [-6.906, -2.117, 12.588], [-4.228, 0.386, 12.563], [-7.49, 1.487, 12.596], [-1.773, 0.665, 12.716], [-8.258, -0.448, 13.596], [-4.95, -1.781, 13.615], [-4.853, 2.32, 13.654], [-6.15, -3.85, 14.119], [-2.515, 2.808, 14.14], [-6.022, 0.265, 14.153], [-2.687, -1.051, 14.392], [-3.76, 5.073, 15.083], [-3.628, 0.931, 15.172], [-6.912, 2.324, 15.12], [-6.873, -1.768, 15.253], [-7.92, 0.295, 15.921], [-1.412, 1.612, 15.998], [-4.618, -1.103, 15.98], [-4.658, 3.008, 15.981], [-2.414, -0.469, 16.834], [-5.607, -3.21, 16.808], [-2.488, 3.677, 16.756], [-5.665, 0.9, 16.757], [-6.613, -1.167, 17.6], [-3.412, 1.589, 17.618], [-3.398, -2.564, 17.587], [-0.212, 0.205, 17.618], [-7.546, -3.252, 18.427], [-4.35, -0.504, 18.425], [-7.571, 0.879, 18.41], [-4.398, 3.637, 18.438], [-2.155, 0.176, 19.281], [-5.312, -2.618, 19.257], [-8.569, -1.231, 19.238], [-5.362, 1.544, 19.276], [-6.322, -0.581, 19.99], [-3.145, 2.223, 20.087], [-3.126, -1.918, 20.12], [-6.297, -4.683, 20.085]]}}, {"contact_face": "(001)", "contact_strains_percent": [2.6, -2.9], "area_angstrom2": 70.4, "formula": "Ga64N72Ni48V33", "electron_barrier_eV": 0.61, "hole_barrier_eV": 2.54, "interface_energy_J_per_m2": 1.5, "rough_electron_barrier_at_the_opposite_face_eV": 0.34, "k_mesh": [4, 4, 1], "largest_force_eV_per_angstrom": 0.113, "relaxation_settled": true, "thickest_mixed_layer_angstrom": 1.1, "contact_atoms": 81, "contact_atoms_over_3.6_angstrom_from_the_semiconductors": 46, "structure_from_the_learned_potential": {"lattice_angstrom": [[6.377, 5.523, 0.0], [-6.377, 5.523, 0.0], [1.123, 1.16, 35.31]], "species": ["Ni", "Ni", "Ni", "Ni", "Ni", "Ni", "Ni", "Ni", "Ni", "Ni", "Ni", "Ni", "Ni", "Ni", "Ni", "Ni", "V", "V", "V", "V", "V", "V", "V", "N", "N", "N", "N", "N", "V", "N", "N", "V", "N", "V", "Ga", "N", "Ga", "Ga", "N", "Ga", "N", "N", "N", "N", "Ga", "Ga", "N", "Ga", "N", "Ga", "Ga", "Ga", "Ga", "Ga", "Ga", "Ga", "Ga", "Ga", "N", "N", "N", "N", "N", "N", "N", "N", "Ga", "Ga", "Ga", "Ga", "Ga", "Ga", "Ga", "Ga", "N", "N", "N", "N", "N", "N", "N", "N", "Ga", "Ga", "Ga", "Ga", "Ga", "Ga", "Ga", "Ga", "N", "N", "N", "N", "N", "N", "N", "N", "Ga", "Ga", "Ga", "Ga", "Ga", "Ga", "Ga", "Ga", "N", "N", "N", "N", "N", "N", "N", "N", "Ga", "Ga", "Ga", "Ga", "Ga", "Ga", "Ga", "Ga", "N", "N", "N", "N", "N", "N", "N", "N", "Ga", "Ga", "Ga", "Ga", "Ga", "Ga", "Ga", "Ga", "N", "N", "N", "N", "N", "N", "N", "N", "Ga", "Ga", "Ga", "Ga", "Ga", "Ga", "Ga", "Ga", "N", "N", "N", "N", "N", "N", "N", "N", "V", "V", "V", "V", "V", "V", "V", "Ni", "Ni", "Ni", "Ni", "Ni", "Ni", "Ni", "Ni", "Ni", "Ni", "Ni", "Ni", "Ni", "Ni", "Ni", "Ni", "V", "V", "V", "V", "V", "V", "V", "V", "Ni", "Ni", "Ni", "Ni", "Ni", "Ni", "Ni", "Ni", "Ni", "Ni", "Ni", "Ni", "Ni", "Ni", "Ni", "Ni", "V", "V", "V", "V", "V", "V", "V", "V"], "cartesian_positions_angstrom": [[1.935, 5.069, -14.085], [4.497, 5.657, -14.076], [0.507, 0.849, -14.018], [-1.107, 7.964, -14.074], [-3.599, 7.138, -14.061], [-2.677, 3.671, -14.016], [-0.396, 4.424, -14.005], [1.328, 8.513, -13.981], [3.489, 3.688, -13.067], [2.862, 6.987, -12.911], [1.076, 2.938, -12.852], [-1.139, 2.132, -12.8], [-0.152, 9.93, -12.798], [0.44, 6.532, -12.788], [-1.925, 5.986, -12.9], [-4.181, 5.005, -12.61], [-1.141, 4.18, -11.651], [1.788, 4.87, -11.47], [4.248, 5.446, -11.555], [-3.547, 7.487, -11.49], [0.403, 0.836, -11.412], [-1.127, 8.333, -11.428], [1.702, 8.398, -11.349], [3.474, 3.735, -11.027], [2.681, 6.609, -10.992], [-1.872, 6.555, -11.089], [-3.051, 3.908, -10.882], [0.316, 4.445, -10.347], [-2.2, 2.21, -10.512], [5.374, 6.01, -10.216], [-4.576, 6.578, -10.09], [-0.186, 6.359, -10.259], [0.272, 8.311, -10.042], [-3.003, 5.502, -10.01], [0.15, 3.714, -8.54], [-1.458, 2.631, -8.742], [0.181, 9.061, -8.232], [4.98, 6.243, -8.326], [0.099, 5.421, -7.498], [-4.762, 6.43, -8.141], [-3.131, 5.434, -7.602], [1.611, 2.768, -7.597], [3.325, 5.489, -7.589], [0.115, 10.918, -7.534], [-2.792, 3.44, -7.576], [3.278, 3.617, -7.937], [-1.494, 8.253, -7.488], [1.694, 6.414, -7.994], [1.75, 8.226, -7.437], [-1.496, 6.394, -8.064], [-3.195, 5.529, -5.497], [-1.566, 8.274, -5.494], [-1.65, 2.806, -5.533], [0.026, 5.478, -5.5], [1.59, 8.276, -5.46], [0.014, -0.018, -5.542], [1.56, 2.775, -5.542], [3.246, 5.532, -5.502], [-4.784, 6.462, -4.936], [3.187, 3.673, -4.938], [-3.255, 3.728, -4.806], [-1.576, 6.426, -4.92], [-0.004, 9.202, -4.884], [4.814, 6.453, -4.905], [-0.009, 3.661, -4.881], [1.621, 6.417, -4.903], [-4.783, 6.443, -2.917], [3.188, 3.682, -2.917], [-3.188, 3.682, -2.917], [-1.594, 6.443, -2.917], [0.0, 9.204, -2.917], [4.783, 6.443, -2.917], [0.0, 3.682, -2.917], [1.594, 6.443, -2.917], [-3.188, 5.522, -2.277], [-1.594, 8.284, -2.277], [-1.594, 2.761, -2.277], [0.0, 5.522, -2.277], [1.594, 8.284, -2.277], [0.0, 0.0, -2.277], [1.594, 2.761, -2.277], [3.188, 5.522, -2.277], [-3.188, 5.522, -0.32], [-1.594, 8.284, -0.32], [-1.594, 2.761, -0.32], [0.0, 5.522, -0.32], [1.594, 8.284, -0.32], [0.0, 0.0, -0.32], [1.594, 2.761, -0.32], [3.188, 5.522, -0.32], [-4.783, 6.443, 0.32], [3.188, 3.682, 0.32], [-3.188, 3.682, 0.32], [-1.594, 6.443, 0.32], [0.0, 9.204, 0.32], [4.783, 6.443, 0.32], [0.0, 3.682, 0.32], [1.594, 6.443, 0.32], [-4.783, 6.443, 2.277], [3.188, 3.682, 2.277], [-3.188, 3.682, 2.277], [-1.594, 6.443, 2.277], [0.0, 9.204, 2.277], [4.783, 6.443, 2.277], [0.0, 3.682, 2.277], [1.594, 6.443, 2.277], [-3.188, 5.522, 2.917], [-1.594, 8.284, 2.917], [-1.594, 2.761, 2.917], [0.0, 5.522, 2.917], [1.594, 8.284, 2.917], [0.0, 0.0, 2.917], [1.594, 2.761, 2.917], [3.188, 5.522, 2.917], [-3.18, 5.527, 4.859], [-1.6, 8.282, 4.86], [-1.59, 2.77, 4.859], [-0.003, 5.527, 4.865], [1.597, 8.289, 4.858], [0.006, 0.003, 4.858], [1.598, 2.764, 4.861], [3.181, 5.522, 4.858], [-4.771, 6.446, 5.513], [3.187, 3.683, 5.525], [-3.186, 3.688, 5.516], [-1.595, 6.446, 5.539], [-0.006, 9.201, 5.498], [4.778, 6.444, 5.485], [0.007, 3.686, 5.525], [1.588, 6.449, 5.515], [4.769, 6.441, 7.407], [-0.021, 9.201, 7.426], [1.574, 6.462, 7.45], [-4.747, 6.44, 7.448], [-3.181, 3.698, 7.453], [3.183, 3.684, 7.466], [0.022, 3.682, 7.465], [-1.601, 6.448, 7.487], [0.004, 0.011, 8.019], [-1.584, 2.747, 8.071], [1.582, 8.315, 8.09], [3.167, 5.54, 8.086], [-0.002, 5.524, 8.139], [-1.605, 8.296, 8.146], [1.607, 2.743, 8.146], [-3.174, 5.512, 8.173], [-6.353, 5.519, 9.912], [-1.545, 2.676, 9.975], [1.559, 8.406, 10.01], [3.134, 5.602, 10.009], [0.003, 5.544, 10.077], [-1.601, 8.345, 10.1], [1.633, 2.688, 10.092], [-3.135, 5.47, 10.147], [0.024, 3.654, 10.649], [4.788, 6.36, 10.655], [1.555, 6.552, 10.67], [-0.044, 9.295, 10.738], [-3.114, 3.586, 10.702], [-4.772, 6.355, 10.718], [3.144, 3.768, 10.732], [-1.584, 6.488, 10.754], [5.112, 5.152, 12.313], [1.288, 7.219, 12.489], [-2.66, 2.843, 12.486], [-0.076, 3.489, 12.532], [-5.248, 5.807, 12.564], [2.625, 4.135, 12.574], [-1.255, 6.657, 12.659], [0.001, 8.966, 13.617], [3.183, 6.22, 13.655], [-0.758, 1.494, 13.665], [1.634, 2.232, 13.709], [0.737, 5.402, 13.731], [-4.087, 4.087, 13.716], [-2.321, 8.378, 13.736], [-1.682, 4.718, 13.748], [-3.189, 6.245, 14.869], [4.794, 4.906, 14.898], [1.596, 7.552, 14.97], [-5.591, 5.584, 14.966], [-2.407, 2.733, 15.001], [-0.771, 6.891, 15.009], [2.401, 4.186, 15.05], [-0.008, 3.454, 15.075], [0.79, 5.531, 16.309], [-0.001, 8.999, 16.152], [-2.387, 8.291, 16.238], [3.183, 6.23, 16.247], [-3.983, 4.167, 16.216], [-0.798, 1.392, 16.255], [-1.608, 4.842, 16.277], [1.615, 2.081, 16.269], [0.008, 3.454, 17.55], [-0.802, 6.932, 17.504], [-3.184, 6.218, 17.5], [2.389, 4.159, 17.533], [1.582, 7.633, 17.486], [4.778, 4.843, 17.442], [-2.393, 2.773, 17.503], [-5.573, 5.522, 17.482], [0.787, 5.559, 18.769], [-0.01, 9.006, 18.702], [-2.41, 8.291, 18.73], [3.166, 6.247, 18.721], [-3.971, 4.158, 18.743], [-0.795, 1.37, 18.725], [-1.584, 4.845, 18.754], [1.605, 2.051, 18.755], [1.562, 7.66, 20.007], [-5.549, 5.518, 19.966], [4.725, 4.84, 19.898], [-2.363, 2.758, 19.992], [-3.145, 6.193, 20.05], [0.017, 3.427, 20.026], [-0.821, 6.957, 19.977], [2.337, 4.155, 20.006]]}, "structure_relaxed_in_r2scan": {"lattice_angstrom": [[6.377, 5.523, 0.0], [-6.377, 5.523, 0.0], [1.447, 1.188, 35.295]], "species": ["Ni", "Ni", "Ni", "Ni", "Ni", "Ni", "Ni", "Ni", "Ni", "Ni", "Ni", "Ni", "Ni", "Ni", "Ni", "Ni", "V", "V", "V", "V", "V", "V", "V", "N", "N", "N", "N", "N", "V", "N", "N", "V", "N", "V", "Ga", "N", "Ga", "Ga", "N", "Ga", "N", "N", "N", "N", "Ga", "Ga", "N", "Ga", "N", "Ga", "Ga", "Ga", "Ga", "Ga", "Ga", "Ga", "Ga", "Ga", "N", "N", "N", "N", "N", "N", "N", "N", "Ga", "Ga", "Ga", "Ga", "Ga", "Ga", "Ga", "Ga", "N", "N", "N", "N", "N", "N", "N", "N", "Ga", "Ga", "Ga", "Ga", "Ga", "Ga", "Ga", "Ga", "N", "N", "N", "N", "N", "N", "N", "N", "Ga", "Ga", "Ga", "Ga", "Ga", "Ga", "Ga", "Ga", "N", "N", "N", "N", "N", "N", "N", "N", "Ga", "Ga", "Ga", "Ga", "Ga", "Ga", "Ga", "Ga", "N", "N", "N", "N", "N", "N", "N", "N", "Ga", "Ga", "Ga", "Ga", "Ga", "Ga", "Ga", "Ga", "N", "N", "N", "N", "N", "N", "N", "N", "Ga", "Ga", "Ga", "Ga", "Ga", "Ga", "Ga", "Ga", "N", "N", "N", "N", "N", "N", "N", "N", "V", "V", "V", "V", "V", "V", "V", "Ni", "Ni", "Ni", "Ni", "Ni", "Ni", "Ni", "Ni", "Ni", "Ni", "Ni", "Ni", "Ni", "Ni", "Ni", "Ni", "V", "V", "V", "V", "V", "V", "V", "V", "Ni", "Ni", "Ni", "Ni", "Ni", "Ni", "Ni", "Ni", "Ni", "Ni", "Ni", "Ni", "Ni", "Ni", "Ni", "Ni", "V", "V", "V", "V", "V", "V", "V", "V"], "cartesian_positions_angstrom": [[1.664, 4.964, -14.036], [4.168, 5.686, -14.035], [0.15, 0.903, -13.998], [-1.401, 7.868, -14.029], [-3.897, 7.135, -14.026], [-3.057, 3.628, -13.886], [-0.721, 4.346, -13.948], [0.971, 8.462, -13.97], [3.318, 3.655, -13.005], [2.498, 6.91, -12.834], [0.804, 2.932, -12.77], [-1.458, 2.19, -12.737], [-0.499, 9.956, -12.798], [0.108, 6.41, -12.836], [-2.298, 5.832, -12.815], [-4.592, 5.121, -12.717], [-1.094, 4.309, -11.352], [1.672, 4.657, -11.403], [4.047, 5.422, -11.507], [-3.745, 7.375, -11.544], [0.151, 0.921, -11.343], [-1.32, 8.302, -11.367], [1.296, 8.513, -11.49], [3.317, 3.655, -10.957], [2.184, 6.629, -10.944], [-1.708, 6.389, -11.105], [-2.743, 3.849, -10.035], [0.29, 4.445, -10.05], [-2.596, 2.149, -10.733], [5.012, 6.392, -10.076], [-4.703, 6.514, -10.08], [0.212, 6.452, -10.339], [0.054, 8.462, -10.02], [-2.952, 5.675, -9.955], [0.064, 3.796, -8.199], [-1.472, 2.75, -7.499], [0.081, 9.136, -8.206], [4.851, 6.418, -8.155], [0.03, 5.503, -7.296], [-4.825, 6.478, -8.134], [-3.188, 5.534, -7.53], [1.614, 2.792, -7.51], [3.216, 5.544, -7.518], [0.036, 10.99, -7.517], [-3.096, 3.638, -8.054], [3.24, 3.688, -7.915], [-1.541, 8.313, -7.439], [1.55, 6.461, -8.172], [1.676, 8.302, -7.441], [-1.454, 6.462, -8.086], [-3.17, 5.528, -5.539], [-1.558, 8.292, -5.483], [-1.541, 2.76, -5.533], [0.021, 5.518, -5.427], [1.632, 8.292, -5.511], [0.022, -0.022, -5.547], [1.601, 2.766, -5.512], [3.204, 5.547, -5.524], [-4.769, 6.442, -4.898], [3.201, 3.693, -4.889], [-3.142, 3.69, -4.886], [-1.595, 6.454, -4.858], [0.032, 9.205, -4.864], [4.811, 6.438, -4.892], [0.028, 3.665, -4.842], [1.628, 6.458, -4.852], [-4.783, 6.443, -2.917], [3.188, 3.682, -2.917], [-3.188, 3.682, -2.917], [-1.594, 6.443, -2.917], [0.0, 9.204, -2.917], [4.783, 6.443, -2.917], [0.0, 3.682, -2.917], [1.594, 6.443, -2.917], [-3.188, 5.522, -2.277], [-1.594, 8.284, -2.277], [-1.594, 2.761, -2.277], [0.0, 5.522, -2.277], [1.594, 8.284, -2.277], [0.0, 0.0, -2.277], [1.594, 2.761, -2.277], [3.188, 5.522, -2.277], [-3.188, 5.522, -0.32], [-1.594, 8.284, -0.32], [-1.594, 2.761, -0.32], [0.0, 5.522, -0.32], [1.594, 8.284, -0.32], [0.0, 0.0, -0.32], [1.594, 2.761, -0.32], [3.188, 5.522, -0.32], [-4.783, 6.443, 0.32], [3.188, 3.682, 0.32], [-3.188, 3.682, 0.32], [-1.594, 6.443, 0.32], [0.0, 9.204, 0.32], [4.783, 6.443, 0.32], [0.0, 3.682, 0.32], [1.594, 6.443, 0.32], [-4.783, 6.443, 2.277], [3.188, 3.682, 2.277], [-3.188, 3.682, 2.277], [-1.594, 6.443, 2.277], [0.0, 9.204, 2.277], [4.783, 6.443, 2.277], [0.0, 3.682, 2.277], [1.594, 6.443, 2.277], [-3.188, 5.522, 2.917], [-1.594, 8.284, 2.917], [-1.594, 2.761, 2.917], [0.0, 5.522, 2.917], [1.594, 8.284, 2.917], [0.0, 0.0, 2.917], [1.594, 2.761, 2.917], [3.188, 5.522, 2.917], [-3.179, 5.523, 4.869], [-1.598, 8.279, 4.872], [-1.59, 2.766, 4.871], [-0.002, 5.524, 4.877], [1.597, 8.285, 4.87], [0.006, -0.001, 4.871], [1.598, 2.762, 4.871], [3.182, 5.521, 4.869], [-4.769, 6.444, 5.499], [3.189, 3.682, 5.513], [-3.185, 3.685, 5.509], [-1.594, 6.442, 5.527], [-0.003, 9.198, 5.493], [4.779, 6.442, 5.479], [0.008, 3.682, 5.517], [1.59, 6.448, 5.508], [4.773, 6.435, 7.419], [-0.013, 9.194, 7.442], [1.579, 6.458, 7.464], [-4.745, 6.439, 7.452], [-3.181, 3.69, 7.466], [3.186, 3.681, 7.473], [0.022, 3.68, 7.479], [-1.597, 6.444, 7.496], [0.01, 0.008, 7.995], [-1.582, 2.743, 8.062], [1.59, 8.307, 8.088], [3.172, 5.534, 8.074], [0.001, 5.522, 8.122], [-1.602, 8.291, 8.124], [1.611, 2.743, 8.125], [-3.174, 5.51, 8.153], [-6.349, 5.512, 9.911], [-1.549, 2.658, 9.989], [1.557, 8.399, 10.042], [3.137, 5.589, 10.026], [-0.0, 5.54, 10.094], [-1.6, 8.34, 10.111], [1.639, 2.682, 10.1], [-3.142, 5.46, 10.154], [0.022, 3.648, 10.618], [4.802, 6.338, 10.624], [1.56, 6.547, 10.665], [-0.043, 9.292, 10.692], [-3.112, 3.585, 10.694], [-4.776, 6.355, 10.701], [3.148, 3.756, 10.719], [-1.594, 6.479, 10.734], [5.096, 5.171, 12.32], [1.273, 7.114, 12.518], [-2.603, 2.936, 12.508], [-0.062, 3.463, 12.505], [-5.228, 5.856, 12.573], [2.605, 4.083, 12.58], [-1.302, 6.635, 12.654], [-0.006, 8.97, 13.612], [3.181, 6.25, 13.656], [-0.772, 1.473, 13.691], [1.649, 2.233, 13.748], [0.747, 5.374, 13.756], [-4.11, 4.054, 13.742], [-2.322, 8.376, 13.765], [-1.691, 4.703, 13.77], [-3.199, 6.227, 14.895], [4.796, 4.887, 14.89], [1.58, 7.553, 14.972], [-5.601, 5.574, 14.961], [-2.428, 2.741, 15.006], [-0.772, 6.883, 14.991], [2.411, 4.182, 15.046], [-0.022, 3.438, 15.064], [0.794, 5.515, 16.312], [-0.013, 8.987, 16.163], [-2.395, 8.274, 16.252], [3.181, 6.219, 16.25], [-3.992, 4.161, 16.235], [-0.815, 1.387, 16.266], [-1.606, 4.849, 16.284], [1.594, 2.077, 16.277], [-0.008, 3.462, 17.565], [-0.804, 6.918, 17.516], [-3.201, 6.209, 17.524], [2.384, 4.144, 17.546], [1.585, 7.62, 17.501], [4.777, 4.826, 17.461], [-2.401, 2.775, 17.519], [-5.589, 5.512, 17.501], [0.781, 5.547, 18.778], [-0.012, 8.976, 18.719], [-2.41, 8.27, 18.746], [3.178, 6.224, 18.716], [-3.986, 4.15, 18.755], [-0.799, 1.382, 18.732], [-1.599, 4.855, 18.791], [1.586, 2.061, 18.764], [1.593, 7.604, 20.013], [-5.561, 5.524, 19.995], [4.764, 4.837, 19.918], [-2.383, 2.757, 20.013], [-3.186, 6.206, 20.07], [-0.016, 3.456, 20.038], [-0.819, 6.932, 20.035], [2.348, 4.152, 20.011]]}}], "notes_on_the_results": {"notes": ["in cell 4 the two interfaces together hold much more N than the semiconductor's formula gives, as the search could add and remove atoms; a real contact with less N to draw on could have another barrier", "in 1 of its 4 cells the two crystals have mixed, so the interface isn't abrupt: the barrier there is that of the mixed layer found, and not of the contact's own crystal and face, and the interface energy includes the heat of that reaction, as far as this thin cell and short search let it go", "the search could add or remove atoms at the chemical potentials given, as if from a reservoir, and the interface energy includes what that gained; had the two crystals been their only source, with pure elements left over, the same cells would give 2.25 J/m², or less if those elements reacted in turn"]}, "run_times": ["structure search with the learned potential PET-MAD, 6 runs (106 to 233 atoms): 889 to 1,546 s each on 16 vCPUs (AMD EPYC).", "r²SCAN relaxation in our DFT code, 4 runs (106 to 217 atoms): 140 to 870 s each on 16 vCPUs (AMD EPYC, Intel Xeon).", "r²SCAN single point in our DFT code (210 atoms): 1,294 s on 60 vCPUs (Intel Xeon).", "r²SCAN single point in our DFT code, 2 runs (106 to 168 atoms): 144 to 275 s each on 16 vCPUs (AMD EPYC, Intel Xeon).", "r²SCAN single point in our DFT code (217 atoms): 189 s on 60 vCPUs (AMD EPYC)."]}